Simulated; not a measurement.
{"material": "TaN on InAs(110)", "family": "semiconductors under one contact", "design": {"semiconductor": "InAs", "face": "(110)", "contact": "TaN"}, "name": "TaN on InAs(110)", "semiconductor": "InAs", "semiconductor_face": "(110)", "contact": "TaN", "contact_structure": "rock salt", "contact_space_group": "Fm-3m", "spin": "none, so any magnetic order is left out", "terminating_element": null, "segregated_element": null, "method": "Periodic cells of alternating semiconductor and contact, each with two interfaces and its own orientation of the contact, which takes the strain. The learned potential PET-MAD chose each cell's endings and arrangement. Our DFT code then relaxed all but the semiconductor's middle in r²SCAN (PAW, 480 eV). A barrier joins r²SCAN's Fermi level to the bulk's HSE06 band edges through the electrostatic potential in that middle, with spin–orbit coupling in the valence edge. It and the interface energy are means of the cell's two interfaces. The interface energy is against the bulk semiconductor and a bulk supercell of the strained contact that is free to distort, at the chemical potentials given, which are in the middle of any range that is left free, and against the pure element for any added atoms. That supercell has the area in which the cell was searched, and is at least 8 Å thick. The interface energy with no reservoir has each cell at the potentials that favour it least, of those that the two crystals allow. A relaxation has settled once its forces are under 0.12 eV/Å and the next step promises under 0.03 eV, or once they are under 0.35 eV/Å and two steps have gained under 0.03 eV.", "check_against_measurements": {"summary": "The calculated electron barriers were compared with 84 published values, for cleanly laid metals and a few silicides on 16 semiconductors, and their difference between two semiconductors under one contact was 0.42 eV off (root mean square), or 0.38 eV without two partly finished cases. Diamond, SiC, GaN and ZnO were then set aside, as their barriers had been 0.6 to 1.2 eV off in separate checks of changing the contact, and on the other eleven it was 0.30 eV off, against 0.58 eV for predicting none, with barriers that were 0.16 eV too low on average, and nearly 0.4 eV on ZnS, ZnTe and CdTe. The difference between two contacts on one III–V crystal was worse than predicting none, and so was that between two nitrides or other such compounds on Si or Ge. On Ge, counting a later comparison, six of the seven contacts that were calculated under 0.35 eV measure 0.49 to 0.60. The ordered alloys, InAs, GaSb, AlSb, AlP, BP, BAs, BeTe, CdSe, the polar faces of CdS, compound contacts on any of these but Si and Ge, hole barriers, interface energies and the effect of changing the face are unchecked.", "properties": {"electron barrier": {"bar": "missed, with an error in a change of 0.42 eV, against a bar of 0.40 and 1.50 for predicting no change, once two partly finished cases are counted", "least_change_taken_as_resolved": "0.45 eV"}}, "failed": {"a barrier's change between two contacts on one III–V crystal": "an error in a change of 0.22 eV, against a bar of 0.40 and 0.17 for predicting no change", "a barrier's change between two nitrides or other such compounds on Si or Ge": "an error in a change of 0.36 eV, against a bar of 0.40 and 0.26 for predicting no change"}}, "notes": ["arsenic's chemical potential is against its layers as r²SCAN relaxed them, which lie much further apart than in grey arsenic", "every interface is clean and at 0 K; the search lets the outer 3 to 4 Å of each crystal mix, which for a reactive metal can take up most or all of the contact, as that may be only 11 Å thick", "the search is short and can miss the lowest arrangement, and the barriers have no image lowering or band bending", "the k-mesh is shifted to leave out the zone's centre, so states at a band's very edge aren't sampled; a negative barrier means that the Fermi level lies in the band, and its size is rough", "VASP supplied the band edges' small steps from the k-mesh to the true extrema, and the spin–orbit shift"], "caution": "Some of these results are doubtful; see the notes after them.", "electron_barrier_eV": -0.38, "hole_barrier_eV": 0.63, "hse06_band_gap_eV": 0.25, "interface_energy_J_per_m2": 0.87, "interface_energy_with_no_reservoir_J_per_m2": 1.51, "values_are": "means over the cells", "cells_without_a_result": 0, "barrier_standard_error_eV": 0.16, "barrier_standard_error_is": "from these cells' scatter", "chemical_potentials_against_the_elements_eV": {"In": -0.39, "As": -0.39, "Ta": -0.96, "N": -0.96}, "cells": [{"contact_face": "(110)", "contact_strains_percent": [-1.8, -1.8], "area_angstrom2": 52.8, "formula": "As24In22N31Ta26", "electron_barrier_eV": -0.5, "hole_barrier_eV": 0.75, "interface_energy_J_per_m2": 0.7, "rough_electron_barriers_at_the_semiconductors_upper_and_lower_faces_from_the_field_in_its_middle_eV": [-0.85, -0.14], "k_mesh": [4, 4, 1], "largest_force_eV_per_angstrom": 0.124, "relaxation_settled": true, "thickest_mixed_layer_angstrom": 0.0, "contact_atoms": 57, "contact_atoms_over_3.6_angstrom_from_the_semiconductors": 41, "structure_from_the_learned_potential": {"lattice_angstrom": [[4.319, 6.108, 0.0], [-4.319, 6.108, 0.0], [2.385, -2.536, 37.174]], "species": ["Ta", "Ta", "Ta", "Ta", "N", "N", "N", "N", "N", "N", "N", "N", "Ta", "Ta", "Ta", "Ta", "Ta", "N", "N", "N", "N", "As", "In", "In", "As", "As", "As", "In", "In", "In", "In", "As", "As", "In", "As", "In", "As", "In", "As", "In", "As", "In", "As", "In", "As", "In", "As", "In", "As", "In", "As", "In", "As", "In", "As", "In", "As", "In", "In", "As", "As", "In", "As", "As", "In", "As", "As", "N", "Ta", "N", "Ta", "N", "Ta", "N", "N", "Ta", "N", "Ta", "N", "N", "Ta", "Ta", "N", "N", "N", "Ta", "Ta", "Ta", "Ta", "Ta", "Ta", "N", "N", "N", "N", "Ta", "Ta", "Ta", "Ta", "N", "N", "N", "N"], "cartesian_positions_angstrom": [[-2.156, 8.885, -17.128], [2.181, 8.92, -17.103], [-2.143, 5.676, -17.1], [2.174, 5.576, -17.07], [0.007, 2.606, -17.071], [0.018, 8.667, -17.025], [0.02, 11.894, -16.859], [0.009, 5.738, -16.806], [-2.151, 4.205, -15.462], [2.184, 7.28, -15.649], [-2.172, 7.315, -15.562], [2.142, 4.155, -15.43], [0.239, 7.227, -15.218], [-0.163, 1.091, -15.217], [0.126, 10.386, -15.254], [-0.134, 4.308, -15.162], [-2.151, 8.69, -14.152], [0.125, 2.676, -14.073], [-0.117, 8.793, -14.087], [-0.001, 11.841, -13.981], [0.003, 5.765, -13.942], [2.176, 7.834, -12.022], [0.127, 6.292, -11.701], [4.213, 6.263, -11.736], [-2.154, 7.63, -11.751], [-0.019, 4.556, -9.735], [0.027, 10.658, -9.745], [2.166, 9.09, -9.745], [2.16, 3.103, -9.626], [0.006, 6.096, -7.571], [-0.001, 12.2, -7.577], [2.164, 7.629, -7.546], [-2.157, 7.618, -7.533], [-2.16, 9.162, -5.399], [0.0, 10.689, -5.399], [-2.16, 3.054, -5.399], [0.0, 4.581, -5.399], [-4.319, 6.108, -3.239], [-2.16, 7.635, -3.239], [0.0, 6.108, -3.239], [2.16, 7.635, -3.239], [2.16, 3.054, -1.08], [0.0, 10.689, -1.08], [-2.16, 3.054, -1.08], [0.0, 4.581, -1.08], [-4.319, 6.108, 1.08], [-2.16, 7.635, 1.08], [0.0, 6.108, 1.08], [2.16, 7.635, 1.08], [-2.16, 9.162, 3.239], [0.0, 10.689, 3.239], [-2.16, 3.054, 3.239], [0.0, 4.581, 3.239], [-4.319, 6.108, 5.399], [-2.16, 7.635, 5.399], [0.0, 6.108, 5.399], [2.16, 7.635, 5.399], [-2.192, 3.095, 7.484], [-2.1, 9.145, 7.557], [-0.012, 10.746, 7.568], [0.021, 4.531, 7.596], [0.003, 0.237, 9.579], [1.935, 7.583, 9.698], [-2.128, 7.784, 9.869], [-0.242, 5.838, 9.876], [-2.26, 3.731, 10.826], [-0.114, 10.676, 11.62], [0.544, 4.685, 11.811], [1.556, 3.05, 12.102], [0.214, 1.733, 12.412], [2.517, 7.866, 12.568], [0.36, 7.603, 12.558], [0.176, 5.838, 13.318], [2.378, 6.162, 13.76], [-1.838, 6.076, 13.78], [-4.002, 6.233, 13.797], [-1.943, 9.192, 13.924], [0.139, 9.117, 13.794], [-2.003, 3.071, 14.0], [0.24, 4.711, 15.196], [2.362, 4.76, 15.338], [-1.878, 4.644, 15.387], [0.239, 10.723, 15.256], [0.258, 1.632, 15.442], [0.236, 7.771, 15.448], [-1.982, 7.554, 15.342], [2.492, 7.586, 15.427], [0.235, 9.397, 16.954], [-4.07, 6.088, 16.849], [0.241, 3.301, 16.908], [0.248, 6.15, 16.862], [-1.916, 6.213, 17.129], [-1.923, 9.202, 16.858], [2.411, 6.177, 17.183], [-1.923, 3.021, 16.948], [2.412, 4.515, 18.592], [2.413, 7.806, 18.707], [-1.924, 4.539, 18.547], [-1.924, 7.837, 18.662], [0.244, 1.642, 18.318], [0.244, 4.772, 18.562], [0.243, 7.754, 18.327], [0.246, 10.854, 18.638]]}, "structure_relaxed_in_r2scan": {"lattice_angstrom": [[4.319, 6.108, 0.0], [-4.319, 6.108, 0.0], [2.397, -2.501, 37.199]], "species": ["Ta", "Ta", "Ta", "Ta", "N", "N", "N", "N", "N", "N", "N", "N", "Ta", "Ta", "Ta", "Ta", "Ta", "N", "N", "N", "N", "As", "In", "In", "As", "As", "As", "In", "In", "In", "In", "As", "As", "In", "As", "In", "As", "In", "As", "In", "As", "In", "As", "In", "As", "In", "As", "In", "As", "In", "As", "In", "As", "In", "As", "In", "As", "In", "In", "As", "As", "In", "As", "As", "In", "As", "As", "N", "Ta", "N", "Ta", "N", "Ta", "N", "N", "Ta", "N", "Ta", "N", "N", "Ta", "Ta", "N", "N", "N", "Ta", "Ta", "Ta", "Ta", "Ta", "Ta", "N", "N", "N", "N", "Ta", "Ta", "Ta", "Ta", "N", "N", "N", "N"], "cartesian_positions_angstrom": [[-2.156, 8.787, -17.123], [2.16, 8.82, -17.147], [-2.152, 5.534, -17.095], [2.159, 5.426, -17.036], [0.014, 2.567, -17.033], [0.002, 8.647, -17.008], [0.004, 11.719, -16.807], [-0.001, 5.61, -16.794], [-2.161, 4.075, -15.418], [2.167, 7.151, -15.644], [-2.167, 7.226, -15.566], [2.158, 4.039, -15.422], [0.231, 7.16, -15.302], [-0.198, 1.043, -15.322], [0.172, 10.343, -15.153], [-0.177, 4.239, -15.139], [-2.161, 8.586, -14.138], [0.138, 2.569, -14.108], [-0.141, 8.68, -14.102], [0.003, 11.811, -13.972], [-0.002, 5.704, -13.961], [2.161, 7.872, -12.042], [0.125, 6.29, -11.742], [4.194, 6.285, -11.758], [-2.16, 7.624, -11.704], [-0.03, 4.559, -9.741], [0.032, 10.67, -9.746], [2.16, 9.061, -9.748], [2.161, 3.12, -9.622], [0.002, 6.093, -7.584], [-0.002, 12.199, -7.586], [2.16, 7.626, -7.534], [-2.159, 7.626, -7.531], [-2.16, 9.162, -5.399], [0.0, 10.689, -5.399], [-2.16, 3.054, -5.399], [0.0, 4.581, -5.399], [-4.319, 6.108, -3.239], [-2.16, 7.635, -3.239], [0.0, 6.108, -3.239], [2.16, 7.635, -3.239], [2.16, 3.054, -1.08], [0.0, 10.689, -1.08], [-2.16, 3.054, -1.08], [0.0, 4.581, -1.08], [-4.319, 6.108, 1.08], [-2.16, 7.635, 1.08], [0.0, 6.108, 1.08], [2.16, 7.635, 1.08], [-2.16, 9.162, 3.239], [0.0, 10.689, 3.239], [-2.16, 3.054, 3.239], [0.0, 4.581, 3.239], [-4.319, 6.108, 5.399], [-2.16, 7.635, 5.399], [0.0, 6.108, 5.399], [2.16, 7.635, 5.399], [-2.173, 3.096, 7.502], [-2.108, 9.142, 7.583], [-0.006, 10.744, 7.558], [0.03, 4.554, 7.592], [-0.006, 0.239, 9.604], [1.916, 7.574, 9.645], [-2.133, 7.785, 9.88], [-0.27, 5.818, 9.925], [-2.268, 3.727, 10.776], [-0.12, 10.619, 11.56], [0.558, 4.656, 11.804], [1.558, 3.032, 12.105], [0.209, 1.698, 12.401], [2.49, 7.881, 12.502], [0.43, 7.598, 12.524], [0.16, 5.808, 13.303], [2.449, 6.184, 13.713], [-1.812, 6.041, 13.597], [-3.884, 6.254, 13.789], [-1.954, 9.188, 13.899], [0.119, 9.046, 13.842], [-1.996, 3.047, 13.961], [0.253, 4.689, 15.078], [2.343, 4.764, 15.299], [-1.844, 4.668, 15.31], [0.246, 10.732, 15.179], [0.219, 1.573, 15.425], [0.249, 7.746, 15.441], [-1.977, 7.518, 15.315], [2.469, 7.563, 15.377], [0.22, 9.411, 16.892], [-4.07, 6.062, 16.857], [0.242, 3.327, 16.803], [0.229, 6.07, 16.808], [-1.916, 6.147, 17.136], [-1.927, 9.199, 16.842], [2.398, 6.136, 17.158], [-1.936, 3.073, 16.911], [2.409, 4.476, 18.654], [2.412, 7.785, 18.684], [-1.93, 4.486, 18.65], [-1.928, 7.801, 18.655], [0.24, 1.646, 18.318], [0.234, 4.669, 18.552], [0.242, 7.738, 18.34], [0.238, 10.731, 18.658]]}}, {"contact_face": "(110)", "contact_strains_percent": [-1.8, -1.8], "area_angstrom2": 79.1, "formula": "As39In39N47Ta40", "electron_barrier_eV": -0.58, "hole_barrier_eV": 0.83, "interface_energy_J_per_m2": 0.94, "rough_electron_barriers_at_the_semiconductors_upper_and_lower_faces_from_the_field_in_its_middle_eV": [-0.52, -0.64], "k_mesh": [4, 4, 1], "largest_force_eV_per_angstrom": 0.105, "relaxation_settled": true, "thickest_mixed_layer_angstrom": 0.0, "contact_atoms": 87, "contact_atoms_over_3.6_angstrom_from_the_semiconductors": 63, "structure_from_the_learned_potential": {"lattice_angstrom": [[4.319, 6.108, 0.0], [-8.638, 6.108, 0.0], [-2.315, 1.591, 40.787]], "species": ["Ta", "Ta", "Ta", "N", "Ta", "Ta", "N", "N", "Ta", "N", "N", "N", "N", "N", "N", "N", "N", "N", "Ta", "Ta", "Ta", "Ta", "Ta", "Ta", "Ta", "Ta", "N", "N", "N", "N", "N", "N", "As", "In", "In", "In", "As", "As", "As", "In", "As", "In", "As", "In", "As", "In", "In", "In", "As", "As", "In", "As", "In", "As", "In", "As", "In", "As", "In", "As", "In", "As", "In", "As", "In", "As", "In", "As", "In", "As", "In", "As", "In", "As", "In", "As", "In", "As", "In", "As", "In", "As", "In", "As", "In", "As", "In", "As", "In", "As", "As", "In", "In", "As", "As", "In", "In", "As", "In", "As", "In", "As", "As", "In", "In", "As", "As", "In", "In", "As", "N", "Ta", "N", "N", "N", "N", "Ta", "Ta", "Ta", "Ta", "Ta", "N", "N", "N", "N", "N", "Ta", "N", "Ta", "N", "N", "Ta", "N", "N", "Ta", "Ta", "N", "N", "Ta", "Ta", "Ta", "N", "N", "N", "N", "N", "N", "Ta", "Ta", "Ta", "Ta", "Ta", "Ta", "N", "N", "N", "N", "N", "N", "Ta", "Ta", "Ta", "Ta", "Ta", "Ta"], "cartesian_positions_angstrom": [[-7.172, 6.988, -17.056], [-1.433, 8.972, -17.042], [0.012, 4.903, -17.037], [-6.328, 4.978, -16.838], [-2.741, 3.928, -16.921], [3.118, 6.01, -16.878], [0.829, 2.926, -16.797], [-0.628, 6.961, -16.785], [-4.122, 8.059, -16.82], [-2.159, 1.844, -16.936], [-3.584, 5.938, -16.932], [-5.102, 9.997, -16.903], [-1.314, 4.407, -15.372], [1.531, 5.458, -15.532], [0.146, 0.403, -15.335], [-5.675, 7.538, -15.443], [-2.775, 8.472, -15.281], [-4.251, 3.338, -15.471], [-4.855, 5.42, -15.186], [0.9, 7.39, -15.173], [-3.529, 10.546, -15.309], [-0.624, 2.497, -15.177], [-2.063, 6.292, -15.166], [2.313, 3.64, -14.99], [-6.978, 6.912, -14.037], [-1.409, 9.08, -14.031], [-0.582, 6.958, -13.958], [0.872, 2.824, -13.955], [-3.49, 5.829, -13.88], [-2.071, 1.874, -13.847], [-6.389, 4.901, -13.815], [-4.931, 10.277, -13.807], [2.324, 7.452, -12.046], [-4.537, 11.492, -11.986], [-4.055, 6.312, -11.794], [-0.126, 6.461, -11.754], [-2.15, 8.136, -11.669], [-6.552, 7.134, -11.534], [0.023, 4.6, -9.857], [-2.066, 3.032, -9.802], [-4.156, 4.612, -9.759], [2.046, 2.905, -9.683], [-4.463, 10.542, -9.589], [-2.104, 9.39, -9.442], [2.145, 7.653, -7.62], [0.022, 6.067, -7.586], [-4.264, 6.119, -7.548], [4.259, 6.12, -7.52], [-2.104, 7.631, -7.517], [-6.5, 7.562, -7.516], [-2.16, 9.162, -5.399], [-4.319, 4.581, -5.399], [-6.478, 9.162, -5.399], [-4.319, 10.689, -5.399], [-2.16, 3.054, -5.399], [0.0, 4.581, -5.399], [-4.319, 6.108, -3.239], [-2.16, 7.635, -3.239], [-8.638, 6.108, -3.239], [-6.478, 7.635, -3.239], [0.0, 6.108, -3.239], [-2.16, 1.527, -3.239], [-2.16, 9.162, -1.08], [-4.319, 4.581, -1.08], [-6.478, 9.162, -1.08], [-4.319, 10.689, -1.08], [-2.16, 3.054, -1.08], [0.0, 4.581, -1.08], [-4.319, 6.108, 1.08], [-2.16, 7.635, 1.08], [-8.638, 6.108, 1.08], [-6.478, 7.635, 1.08], [0.0, 6.108, 1.08], [-2.16, 1.527, 1.08], [-2.16, 9.162, 3.239], [-4.319, 4.581, 3.239], [-6.478, 9.162, 3.239], [-4.319, 10.689, 3.239], [-2.16, 3.054, 3.239], [0.0, 4.581, 3.239], [-4.319, 6.108, 5.399], [-2.16, 7.635, 5.399], [-8.638, 6.108, 5.399], [-6.478, 7.635, 5.399], [0.0, 6.108, 5.399], [-2.16, 1.527, 5.399], [-2.165, 9.213, 7.492], [-0.005, 4.555, 7.544], [-6.481, 9.146, 7.544], [-4.299, 4.586, 7.567], [-4.348, 10.7, 7.578], [-2.17, 3.028, 7.599], [-0.019, 6.114, 9.652], [-2.134, 7.703, 9.642], [-6.475, 7.533, 9.655], [4.234, 6.142, 9.709], [-4.232, 6.116, 9.709], [2.112, 7.669, 9.871], [-2.153, 9.418, 11.621], [-0.003, 4.495, 11.768], [-6.53, 9.042, 11.773], [-4.457, 10.66, 11.863], [-4.194, 4.607, 11.925], [-2.132, 2.957, 12.178], [-0.05, 6.213, 13.736], [-2.054, 7.964, 13.717], [-6.608, 7.264, 13.784], [-4.124, 6.326, 13.9], [3.946, 5.788, 14.167], [-2.227, 1.546, 14.691], [-5.251, 10.13, 15.787], [-6.417, 8.592, 15.924], [-3.89, 5.921, 16.041], [0.409, 3.032, 16.069], [-2.432, 10.789, 16.091], [-0.914, 6.87, 16.183], [-1.702, 8.795, 16.201], [-0.169, 4.967, 16.363], [-4.054, 10.581, 17.233], [-2.577, 6.351, 17.316], [-5.368, 5.341, 17.333], [-4.521, 3.406, 17.345], [-1.639, 4.388, 17.626], [-0.23, 0.328, 17.616], [-5.984, 7.437, 17.486], [-3.104, 8.498, 17.627], [-0.87, 2.254, 17.472], [1.221, 5.488, 17.593], [0.497, 7.537, 17.629], [-5.153, 10.093, 19.131], [-3.722, 6.016, 19.126], [-3.208, 3.869, 18.98], [-6.786, 4.922, 18.941], [0.445, 2.86, 18.993], [-4.646, 8.011, 19.034], [2.532, 5.913, 19.056], [-0.964, 6.944, 19.062], [-2.225, 1.934, 19.206], [-7.333, 7.024, 19.135], [-1.557, 9.069, 19.152], [-0.122, 4.91, 19.25], [-1.757, 4.42, 20.614], [-5.869, 7.533, 20.837], [-4.437, 3.457, 20.85], [1.326, 5.495, 20.885], [-0.27, 0.353, 20.641], [-3.13, 8.509, 20.596], [1.921, 3.406, 20.524], [-2.204, 6.547, 20.757], [-0.748, 2.469, 20.768], [-3.631, 10.628, 20.68], [-5.277, 5.448, 20.518], [0.524, 7.502, 20.578], [-2.328, 1.91, 22.12], [-6.497, 5.016, 22.298], [-0.693, 7.079, 22.334], [0.774, 3.006, 22.346], [-5.213, 10.046, 22.076], [-3.807, 5.974, 22.081], [-7.443, 6.973, 22.231], [-2.952, 3.991, 22.397], [2.815, 6.008, 22.431], [-4.376, 8.054, 22.396], [-1.723, 8.995, 22.262], [-0.264, 4.936, 22.266]]}, "structure_relaxed_in_r2scan": {"lattice_angstrom": [[4.319, 6.108, 0.0], [-8.638, 6.108, 0.0], [-2.368, 1.637, 40.828]], "species": ["Ta", "Ta", "Ta", "N", "Ta", "Ta", "N", "N", "Ta", "N", "N", "N", "N", "N", "N", "N", "N", "N", "Ta", "Ta", "Ta", "Ta", "Ta", "Ta", "Ta", "Ta", "N", "N", "N", "N", "N", "N", "As", "In", "In", "In", "As", "As", "As", "In", "As", "In", "As", "In", "As", "In", "In", "In", "As", "As", "In", "As", "In", "As", "In", "As", "In", "As", "In", "As", "In", "As", "In", "As", "In", "As", "In", "As", "In", "As", "In", "As", "In", "As", "In", "As", "In", "As", "In", "As", "In", "As", "In", "As", "In", "As", "In", "As", "In", "As", "As", "In", "In", "As", "As", "In", "In", "As", "In", "As", "In", "As", "As", "In", "In", "As", "As", "In", "In", "As", "N", "Ta", "N", "N", "N", "N", "Ta", "Ta", "Ta", "Ta", "Ta", "N", "N", "N", "N", "N", "Ta", "N", "Ta", "N", "N", "Ta", "N", "N", "Ta", "Ta", "N", "N", "Ta", "Ta", "Ta", "N", "N", "N", "N", "N", "N", "Ta", "Ta", "Ta", "Ta", "Ta", "Ta", "N", "N", "N", "N", "N", "N", "Ta", "Ta", "Ta", "Ta", "Ta", "Ta"], "cartesian_positions_angstrom": [[-7.198, 6.989, -17.026], [-1.477, 8.932, -16.994], [0.046, 4.913, -17.049], [-6.292, 4.979, -16.861], [-2.795, 3.829, -16.801], [3.095, 6.016, -16.816], [0.843, 2.934, -16.816], [-0.675, 6.934, -16.719], [-4.131, 8.045, -16.809], [-2.237, 1.773, -16.964], [-3.553, 5.924, -16.876], [-5.159, 9.985, -16.861], [-1.302, 4.431, -15.373], [1.478, 5.457, -15.501], [0.107, 0.399, -15.31], [-5.703, 7.495, -15.411], [-2.832, 8.443, -15.27], [-4.323, 3.337, -15.425], [-4.92, 5.423, -15.176], [0.931, 7.437, -15.179], [-3.55, 10.54, -15.344], [-0.75, 2.469, -15.33], [-2.043, 6.243, -15.137], [2.252, 3.648, -14.99], [-7.053, 6.968, -14.015], [-1.489, 9.089, -14.012], [-0.632, 7.007, -13.922], [0.864, 2.782, -13.972], [-3.521, 5.824, -13.894], [-2.082, 1.868, -13.83], [-6.454, 4.94, -13.772], [-4.95, 10.246, -13.84], [2.352, 7.387, -12.048], [-4.504, 11.391, -12.019], [-4.094, 6.34, -11.816], [-0.143, 6.517, -11.775], [-2.199, 8.146, -11.621], [-6.596, 7.046, -11.469], [0.008, 4.616, -9.868], [-2.06, 2.996, -9.858], [-4.15, 4.609, -9.766], [2.026, 2.894, -9.734], [-4.483, 10.549, -9.555], [-2.117, 9.422, -9.419], [2.134, 7.668, -7.617], [0.02, 6.055, -7.61], [-4.272, 6.117, -7.574], [4.251, 6.139, -7.525], [-2.107, 7.635, -7.507], [-6.503, 7.582, -7.517], [-2.16, 9.162, -5.399], [-4.319, 4.581, -5.399], [-6.478, 9.162, -5.399], [-4.319, 10.689, -5.399], [-2.16, 3.054, -5.399], [0.0, 4.581, -5.399], [-4.319, 6.108, -3.239], [-2.16, 7.635, -3.239], [-8.638, 6.108, -3.239], [-6.478, 7.635, -3.239], [0.0, 6.108, -3.239], [-2.16, 1.527, -3.239], [-2.16, 9.162, -1.08], [-4.319, 4.581, -1.08], [-6.478, 9.162, -1.08], [-4.319, 10.689, -1.08], [-2.16, 3.054, -1.08], [0.0, 4.581, -1.08], [-4.319, 6.108, 1.08], [-2.16, 7.635, 1.08], [-8.638, 6.108, 1.08], [-6.478, 7.635, 1.08], [0.0, 6.108, 1.08], [-2.16, 1.527, 1.08], [-2.16, 9.162, 3.239], [-4.319, 4.581, 3.239], [-6.478, 9.162, 3.239], [-4.319, 10.689, 3.239], [-2.16, 3.054, 3.239], [0.0, 4.581, 3.239], [-4.319, 6.108, 5.399], [-2.16, 7.635, 5.399], [-8.638, 6.108, 5.399], [-6.478, 7.635, 5.399], [0.0, 6.108, 5.399], [-2.16, 1.527, 5.399], [-2.162, 9.204, 7.514], [0.003, 4.555, 7.521], [-6.471, 9.136, 7.569], [-4.3, 4.596, 7.572], [-4.341, 10.707, 7.58], [-2.168, 3.03, 7.609], [-0.002, 6.117, 9.638], [-2.128, 7.702, 9.656], [-6.464, 7.533, 9.679], [4.234, 6.136, 9.747], [-4.225, 6.098, 9.761], [2.116, 7.687, 9.858], [-2.154, 9.384, 11.688], [-0.015, 4.503, 11.708], [-6.531, 9.081, 11.791], [-4.435, 10.678, 11.9], [-4.203, 4.609, 11.97], [-2.122, 2.941, 12.222], [-0.008, 6.071, 13.805], [-2.032, 7.889, 13.741], [-6.611, 7.363, 13.844], [-4.158, 6.365, 13.972], [4.024, 5.857, 14.219], [-2.217, 1.561, 14.633], [-5.338, 10.159, 15.858], [-6.503, 8.635, 16.027], [-3.945, 5.973, 16.126], [0.332, 3.049, 16.146], [-2.516, 10.822, 16.116], [-0.999, 6.921, 16.253], [-1.784, 8.826, 16.216], [-0.239, 5.013, 16.428], [-4.193, 10.653, 17.311], [-2.644, 6.35, 17.417], [-5.471, 5.343, 17.376], [-4.571, 3.458, 17.305], [-1.715, 4.401, 17.67], [-0.298, 0.396, 17.643], [-6.057, 7.454, 17.56], [-3.154, 8.518, 17.645], [-0.994, 2.313, 17.584], [1.149, 5.556, 17.674], [0.386, 7.61, 17.694], [-5.258, 10.088, 19.122], [-3.877, 6.021, 19.197], [-3.306, 3.94, 18.986], [-6.882, 4.95, 18.936], [0.367, 2.902, 19.052], [-4.716, 8.032, 19.094], [2.486, 5.93, 19.103], [-1.109, 6.951, 19.136], [-2.405, 1.955, 19.314], [-7.401, 7.068, 19.199], [-1.606, 9.099, 19.137], [-0.225, 4.95, 19.321], [-1.853, 4.406, 20.712], [-5.918, 7.592, 20.848], [-4.536, 3.492, 20.852], [1.269, 5.544, 20.907], [-0.336, 0.366, 20.728], [-3.146, 8.526, 20.608], [1.83, 3.46, 20.555], [-2.358, 6.507, 20.897], [-0.858, 2.485, 20.808], [-3.71, 10.63, 20.701], [-5.461, 5.465, 20.623], [0.363, 7.508, 20.654], [-2.41, 1.902, 22.21], [-6.648, 5.028, 22.392], [-0.777, 7.12, 22.4], [0.672, 3.041, 22.382], [-5.313, 10.092, 22.141], [-3.969, 5.991, 22.286], [-7.476, 7.037, 22.222], [-3.068, 3.973, 22.5], [2.712, 6.018, 22.556], [-4.423, 8.147, 22.432], [-1.852, 9.014, 22.333], [-0.312, 4.996, 22.286]]}}, {"contact_face": "(100)", "contact_strains_percent": [4.2, -1.8], "area_angstrom2": 79.1, "formula": "As39In39N56Ta52", "electron_barrier_eV": -0.07, "hole_barrier_eV": 0.32, "interface_energy_J_per_m2": 0.97, "k_mesh": [4, 2, 1], "largest_force_eV_per_angstrom": 0.108, "relaxation_settled": true, "thickest_mixed_layer_angstrom": 0.0, "contact_atoms": 108, "contact_atoms_over_3.6_angstrom_from_the_semiconductors": 86, "structure_from_the_learned_potential": {"lattice_angstrom": [[0.0, 6.108, 0.0], [-12.957, 0.0, 0.0], [4.318, 0.076, 44.475]], "species": ["N", "N", "N", "N", "N", "N", "N", "Ta", "Ta", "Ta", "Ta", "Ta", "Ta", "N", "Ta", "Ta", "Ta", "N", "Ta", "N", "Ta", "N", "Ta", "N", "Ta", "N", "N", "N", "N", "Ta", "In", "As", "As", "In", "As", "In", "In", "As", "In", "In", "As", "As", "As", "As", "As", "In", "In", "In", "In", "In", "As", "In", "As", "As", "In", "As", "In", "As", "In", "As", "In", "As", "In", "As", "In", "As", "In", "As", "In", "As", "In", "As", "In", "As", "In", "As", "In", "As", "In", "As", "In", "As", "In", "As", "In", "As", "In", "As", "In", "As", "In", "In", "In", "As", "As", "As", "As", "As", "In", "In", "As", "In", "In", "As", "In", "As", "As", "In", "Ta", "N", "N", "N", "N", "Ta", "N", "N", "Ta", "Ta", "N", "Ta", "N", "Ta", "Ta", "Ta", "Ta", "Ta", "Ta", "Ta", "Ta", "Ta", "N", "N", "N", "N", "N", "N", "N", "N", "Ta", "Ta", "Ta", "Ta", "Ta", "Ta", "Ta", "Ta", "N", "N", "N", "N", "N", "N", "N", "N", "Ta", "Ta", "Ta", "Ta", "Ta", "Ta", "Ta", "Ta", "N", "N", "N", "N", "N", "N", "N", "N", "Ta", "Ta", "Ta", "Ta", "Ta", "Ta", "Ta", "Ta", "N", "N", "N", "N", "N", "N", "N", "N"], "cartesian_positions_angstrom": [[-1.3, 4.954, -19.074], [-7.651, 1.9, -19.019], [-7.696, 4.818, -18.966], [-1.121, 1.941, -18.991], [-10.99, 1.902, -18.974], [-4.338, 5.003, -18.928], [-4.513, 1.781, -18.942], [-9.278, 0.293, -18.949], [-9.501, 3.553, -18.971], [-2.926, 3.334, -18.988], [-12.547, 0.295, -18.966], [-5.919, 3.387, -18.961], [-12.562, 3.582, -18.938], [-10.955, 5.028, -18.904], [-6.085, 0.224, -18.896], [-2.78, 0.484, -18.88], [-7.52, 1.816, -16.982], [-12.856, 3.497, -16.947], [-10.686, 1.8, -16.884], [-2.417, 0.284, -16.868], [-7.942, 4.958, -16.806], [-9.21, 3.286, -16.898], [-1.56, 2.215, -16.836], [-2.935, 3.566, -16.847], [-4.733, 4.753, -16.774], [-9.259, 0.437, -16.728], [-12.479, 0.581, -16.802], [-6.179, 3.382, -16.776], [-6.188, 0.205, -16.713], [-0.773, 5.282, -16.392], [-10.914, 3.016, -14.231], [-8.578, 4.596, -14.197], [-4.19, 4.515, -14.125], [-2.067, 2.749, -14.035], [-0.131, 4.71, -13.971], [-6.408, 3.342, -13.512], [-8.692, 0.011, -11.984], [-10.796, 1.598, -11.938], [-4.246, 6.058, -11.929], [0.022, 0.071, -11.785], [-6.45, 1.418, -11.789], [-2.158, 1.52, -11.732], [-8.626, 4.593, -9.788], [-4.334, 4.575, -9.73], [-12.927, 4.563, -9.701], [-10.765, 3.042, -9.721], [-6.483, 3.042, -9.664], [-2.163, 3.092, -9.629], [-8.644, 6.079, -7.58], [-4.321, 6.105, -7.56], [-10.781, 1.523, -7.562], [-12.937, 6.104, -7.552], [-6.488, 1.505, -7.537], [-2.151, 1.506, -7.53], [-10.797, 3.054, -5.399], [0.0, 4.581, -5.399], [-6.478, 3.054, -5.399], [-8.638, 4.581, -5.399], [-2.16, 3.054, -5.399], [-4.319, 4.581, -5.399], [-8.638, 0.0, -3.239], [-10.797, 1.527, -3.239], [-4.319, 0.0, -3.239], [-6.478, 1.527, -3.239], [0.0, 0.0, -3.239], [-2.16, 1.527, -3.239], [-6.478, 3.054, -1.08], [-8.638, 4.581, -1.08], [-2.16, 3.054, -1.08], [-4.319, 4.581, -1.08], [-10.797, 3.054, -1.08], [0.0, 4.581, -1.08], [-4.319, 0.0, 1.08], [-6.478, 1.527, 1.08], [0.0, 0.0, 1.08], [-2.16, 1.527, 1.08], [-8.638, 0.0, 1.08], [-10.797, 1.527, 1.08], [-2.16, 3.054, 3.239], [-4.319, 4.581, 3.239], [-10.797, 3.054, 3.239], [0.0, 4.581, 3.239], [-6.478, 3.054, 3.239], [-8.638, 4.581, 3.239], [0.0, 0.0, 5.399], [-2.16, 1.527, 5.399], [-8.638, 0.0, 5.399], [-10.797, 1.527, 5.399], [-4.319, 0.0, 5.399], [-6.478, 1.527, 5.399], [-10.795, 3.117, 7.492], [-2.181, 3.076, 7.513], [-6.468, 3.055, 7.555], [-8.614, 4.597, 7.573], [-0.02, 4.589, 7.571], [-4.328, 4.619, 7.616], [-10.801, 1.528, 9.574], [-2.152, 1.451, 9.631], [-8.639, 0.05, 9.715], [-12.903, 6.096, 9.75], [-6.506, 1.613, 9.774], [-4.395, 0.042, 9.808], [-2.088, 3.388, 11.337], [-8.78, 4.71, 11.915], [-10.719, 2.79, 11.846], [-12.829, 4.559, 11.943], [-4.262, 4.63, 12.018], [-6.595, 3.045, 12.048], [-9.42, 5.328, 14.398], [-1.872, 0.277, 14.537], [-1.86, 3.456, 14.55], [-8.149, 0.638, 14.614], [-4.923, 0.47, 14.603], [-0.393, 4.831, 14.585], [-11.545, 3.632, 14.646], [-4.896, 3.349, 14.711], [-3.604, 4.99, 14.629], [-10.175, 2.266, 14.65], [-11.104, 0.366, 14.68], [-6.388, 1.849, 14.717], [-8.49, 3.48, 14.773], [-3.201, 1.899, 14.782], [-11.461, 0.57, 16.673], [-1.73, 0.251, 16.717], [-8.247, 3.676, 16.76], [-1.661, 3.518, 16.749], [-8.142, 0.346, 16.796], [-11.556, 3.382, 16.787], [-5.095, 0.445, 16.812], [-5.007, 3.325, 16.826], [-6.505, 4.932, 16.835], [-0.232, 1.877, 16.806], [-6.765, 2.022, 16.796], [0.01, 5.054, 16.738], [-3.495, 4.959, 16.79], [-9.75, 1.97, 16.816], [-3.26, 1.889, 16.816], [-9.945, 5.062, 16.766], [-6.73, 5.112, 19.012], [-3.234, 4.938, 18.96], [-0.254, 4.98, 18.942], [-9.722, 5.017, 18.937], [-6.501, 1.895, 18.955], [-3.499, 1.976, 18.968], [-0.012, 2.031, 18.988], [-9.977, 2.068, 18.966], [-8.133, 3.413, 18.997], [-5.073, 3.602, 19.032], [-1.748, 3.324, 18.966], [-11.474, 3.687, 18.968], [-8.328, 0.605, 18.98], [-4.897, 0.286, 19.01], [-1.75, 0.525, 18.972], [-11.464, 0.384, 18.935], [-4.977, 3.321, 21.173], [-1.672, 3.599, 21.139], [-11.5, 3.357, 21.124], [-8.198, 3.67, 21.176], [-4.931, 0.56, 21.179], [-1.776, 0.262, 21.163], [-11.406, 0.586, 21.155], [-8.244, 0.322, 21.148], [-6.747, 1.945, 21.14], [-3.166, 1.983, 21.122], [-0.279, 1.889, 21.158], [-9.66, 2.037, 21.138], [-6.411, 5.051, 21.161], [-3.505, 4.943, 21.158], [0.057, 5.076, 21.122], [-10.009, 4.994, 21.087], [-3.457, 1.843, 23.295], [-0.104, 2.12, 23.331], [-10.005, 1.927, 23.313], [-6.645, 2.192, 23.318], [-3.373, 5.178, 23.354], [-0.25, 4.944, 23.314], [-9.836, 5.225, 23.262], [-6.743, 4.977, 23.315], [-5.235, 0.461, 23.342], [-1.652, 0.544, 23.341], [-11.684, 0.403, 23.334], [-8.164, 0.611, 23.325], [-4.889, 3.582, 23.338], [-1.97, 3.458, 23.312], [-11.39, 3.652, 23.279], [-8.472, 3.5, 23.339]]}, "structure_relaxed_in_r2scan": {"lattice_angstrom": [[0.0, 6.108, 0.0], [-12.957, 0.0, 0.0], [4.373, 0.007, 44.454]], "species": ["N", "N", "N", "N", "N", "N", "N", "Ta", "Ta", "Ta", "Ta", "Ta", "Ta", "N", "Ta", "Ta", "Ta", "N", "Ta", "N", "Ta", "N", "Ta", "N", "Ta", "N", "N", "N", "N", "Ta", "In", "As", "As", "In", "As", "In", "In", "As", "In", "In", "As", "As", "As", "As", "As", "In", "In", "In", "In", "In", "As", "In", "As", "As", "In", "As", "In", "As", "In", "As", "In", "As", "In", "As", "In", "As", "In", "As", "In", "As", "In", "As", "In", "As", "In", "As", "In", "As", "In", "As", "In", "As", "In", "As", "In", "As", "In", "As", "In", "As", "In", "In", "In", "As", "As", "As", "As", "As", "In", "In", "As", "In", "In", "As", "In", "As", "As", "In", "Ta", "N", "N", "N", "N", "Ta", "N", "N", "Ta", "Ta", "N", "Ta", "N", "Ta", "Ta", "Ta", "Ta", "Ta", "Ta", "Ta", "Ta", "Ta", "N", "N", "N", "N", "N", "N", "N", "N", "Ta", "Ta", "Ta", "Ta", "Ta", "Ta", "Ta", "Ta", "N", "N", "N", "N", "N", "N", "N", "N", "Ta", "Ta", "Ta", "Ta", "Ta", "Ta", "Ta", "Ta", "N", "N", "N", "N", "N", "N", "N", "N", "Ta", "Ta", "Ta", "Ta", "Ta", "Ta", "Ta", "Ta", "N", "N", "N", "N", "N", "N", "N", "N"], "cartesian_positions_angstrom": [[-1.306, 4.926, -19.018], [-7.76, 1.936, -19.024], [-7.603, 4.841, -18.962], [-1.109, 1.88, -18.997], [-10.916, 1.929, -18.957], [-4.478, 4.949, -18.95], [-4.502, 1.771, -18.879], [-9.261, 0.295, -18.853], [-9.393, 3.601, -18.954], [-2.93, 3.287, -18.908], [-12.511, 0.294, -18.843], [-5.985, 3.274, -18.866], [-12.551, 3.598, -18.926], [-10.924, 5.014, -18.903], [-6.151, 0.369, -18.808], [-2.818, 0.505, -18.916], [-7.454, 1.884, -16.928], [-12.816, 3.364, -16.942], [-10.856, 1.75, -16.836], [-2.481, 0.298, -16.881], [-8.061, 5.032, -16.707], [-9.127, 3.281, -16.944], [-1.559, 2.144, -16.78], [-2.881, 3.614, -16.802], [-4.686, 4.739, -16.747], [-9.292, 0.51, -16.639], [-12.481, 0.591, -16.667], [-6.158, 3.407, -16.689], [-6.242, 0.126, -16.67], [-0.826, 5.208, -16.651], [-10.94, 3.063, -14.211], [-8.607, 4.566, -14.13], [-4.181, 4.532, -14.088], [-2.049, 2.773, -14.026], [-0.142, 4.7, -14.103], [-6.391, 3.368, -13.479], [-8.721, 0.037, -11.965], [-10.831, 1.602, -11.941], [-4.237, 6.085, -11.925], [-0.002, 0.024, -11.91], [-6.465, 1.42, -11.792], [-2.148, 1.527, -11.739], [-8.645, 4.594, -9.784], [-4.332, 4.579, -9.734], [-12.934, 4.583, -9.744], [-10.789, 3.038, -9.726], [-6.49, 3.051, -9.671], [-2.155, 3.09, -9.641], [-8.65, 6.085, -7.584], [-4.319, 6.107, -7.568], [-10.791, 1.524, -7.559], [-12.943, 6.096, -7.574], [-6.49, 1.509, -7.538], [-2.152, 1.512, -7.531], [-10.797, 3.054, -5.399], [0.0, 4.581, -5.399], [-6.478, 3.054, -5.399], [-8.638, 4.581, -5.399], [-2.16, 3.054, -5.399], [-4.319, 4.581, -5.399], [-8.638, 0.0, -3.239], [-10.797, 1.527, -3.239], [-4.319, 0.0, -3.239], [-6.478, 1.527, -3.239], [0.0, 0.0, -3.239], [-2.16, 1.527, -3.239], [-6.478, 3.054, -1.08], [-8.638, 4.581, -1.08], [-2.16, 3.054, -1.08], [-4.319, 4.581, -1.08], [-10.797, 3.054, -1.08], [0.0, 4.581, -1.08], [-4.319, 0.0, 1.08], [-6.478, 1.527, 1.08], [0.0, 0.0, 1.08], [-2.16, 1.527, 1.08], [-8.638, 0.0, 1.08], [-10.797, 1.527, 1.08], [-2.16, 3.054, 3.239], [-4.319, 4.581, 3.239], [-10.797, 3.054, 3.239], [0.0, 4.581, 3.239], [-6.478, 3.054, 3.239], [-8.638, 4.581, 3.239], [0.0, 0.0, 5.399], [-2.16, 1.527, 5.399], [-8.638, 0.0, 5.399], [-10.797, 1.527, 5.399], [-4.319, 0.0, 5.399], [-6.478, 1.527, 5.399], [-10.791, 3.11, 7.504], [-2.167, 3.075, 7.526], [-6.48, 3.052, 7.559], [-8.618, 4.604, 7.585], [-0.011, 4.6, 7.582], [-4.33, 4.607, 7.6], [-10.775, 1.533, 9.588], [-2.147, 1.449, 9.653], [-8.642, 0.009, 9.779], [-12.873, 6.11, 9.774], [-6.525, 1.61, 9.769], [-4.406, 0.064, 9.763], [-2.053, 3.408, 11.334], [-8.779, 4.699, 11.984], [-10.667, 2.781, 11.872], [-12.801, 4.564, 11.95], [-4.316, 4.58, 11.929], [-6.65, 3.01, 12.069], [-9.46, 5.145, 14.584], [-2.059, 0.204, 14.553], [-1.778, 3.446, 14.561], [-8.194, 0.534, 14.575], [-5.016, 0.535, 14.589], [-0.266, 4.74, 14.618], [-11.503, 3.568, 14.634], [-4.76, 3.312, 14.776], [-3.786, 5.137, 14.456], [-10.196, 2.079, 14.619], [-11.116, 0.264, 14.745], [-6.697, 1.798, 14.724], [-8.453, 3.291, 14.796], [-3.148, 2.027, 14.784], [-11.512, 0.511, 16.818], [-1.698, 0.209, 16.712], [-8.166, 3.571, 16.83], [-1.731, 3.434, 16.77], [-8.13, 0.304, 16.775], [-11.524, 3.228, 16.739], [-5.174, 0.284, 16.809], [-4.804, 3.46, 16.889], [-6.542, 4.844, 16.734], [-0.268, 1.873, 16.711], [-6.572, 1.977, 16.84], [-0.022, 4.902, 16.832], [-3.391, 5.025, 16.636], [-9.727, 1.84, 16.884], [-3.329, 1.786, 16.793], [-9.89, 4.925, 16.821], [-6.65, 5.024, 18.982], [-3.296, 4.864, 18.866], [-0.191, 5.091, 19.024], [-9.771, 4.794, 18.977], [-6.487, 1.778, 18.996], [-3.474, 1.973, 18.943], [-0.088, 1.757, 18.91], [-9.893, 2.008, 19.029], [-8.073, 3.313, 19.028], [-5.114, 3.485, 19.088], [-1.652, 3.359, 19.011], [-11.607, 3.48, 18.944], [-8.323, 0.427, 18.98], [-4.849, 0.284, 19.021], [-1.865, 0.453, 18.932], [-11.312, 0.271, 18.994], [-4.949, 3.253, 21.214], [-1.679, 3.574, 21.22], [-11.411, 3.234, 21.116], [-8.165, 3.6, 21.187], [-4.893, 0.51, 21.242], [-1.703, 0.207, 21.163], [-11.397, 0.554, 21.178], [-8.19, 0.187, 21.151], [-6.729, 1.858, 21.135], [-3.137, 1.926, 21.09], [-0.234, 1.878, 21.123], [-9.603, 1.912, 21.179], [-6.375, 4.98, 21.145], [-3.473, 4.909, 21.072], [0.102, 4.958, 21.127], [-9.982, 4.931, 21.114], [-3.329, 1.703, 23.256], [-0.035, 1.936, 23.314], [-9.93, 1.806, 23.313], [-6.557, 2.101, 23.265], [-3.258, 5.058, 23.286], [-0.144, 4.784, 23.235], [-9.745, 5.08, 23.248], [-6.638, 4.861, 23.297], [-5.096, 0.345, 23.4], [-1.545, 0.37, 23.381], [-11.564, 0.257, 23.346], [-8.101, 0.46, 23.368], [-4.781, 3.451, 23.36], [-1.815, 3.339, 23.402], [-11.325, 3.494, 23.326], [-8.361, 3.378, 23.362]]}}], "notes_on_the_results": {"notes": ["at this strain the contact's ideal crystal is unstable, and distorts in the cell as it does in the bulk; the interface energy is rough, since a thin film needn't distort just as that bulk does, and each 0.03 eV an atom between them is worth about 0.3 J/m², or 33% of the interface energy", "at electron barriers under 0.11 eV the Fermi level is inside r²SCAN's own conduction band, whose electrons may hold the barrier up", "the search could add or remove atoms at the chemical potentials given, as if from a reservoir, and the interface energy includes what that gained; had the two crystals been their only source, with pure elements left over, the same cells would give 1.51 J/m², or less if those elements reacted in turn"]}, "run_times": ["structure search with the learned potential PET-MAD, 3 runs (103 to 186 atoms): 503 to 783 s each on 16 vCPUs (AMD EPYC).", "r²SCAN relaxation in our DFT code, 3 runs (103 to 186 atoms): 232 to 1,363 s each on 16 vCPUs (AMD EPYC).", "r²SCAN single point in our DFT code (103 atoms): 309 s on 16 vCPUs (AMD EPYC).", "r²SCAN single point in our DFT code (165 atoms): 236 s on 60 vCPUs (AMD EPYC).", "r²SCAN single point in our DFT code (186 atoms): 346 s on 16 vCPUs (Intel Xeon).", "r²SCAN single points of the bulk references in our DFT code (2 atoms): 4 s on 16 vCPUs (AMD EPYC).", "relaxation of the strained bulk contact with the learned potential PET-MAD, 3 runs (2 atoms): 15 to 16 s each on 4 vCPUs (AMD EPYC).", "relaxations of a shaken bulk supercell with the learned potential PET-MAD, 3 runs (48 to 72 atoms): 41 to 58 s each on 16 vCPUs (AMD EPYC).", "r²SCAN relaxation of a bulk supercell of the contact in our DFT code, 3 runs (48 to 72 atoms): 186 to 560 s each on 16 vCPUs (Intel Xeon).", "r²SCAN single point of a bulk supercell of the contact in our DFT code, 6 runs (48 to 72 atoms): 105 to 320 s each on 16 vCPUs (AMD EPYC, Intel Xeon)."]}